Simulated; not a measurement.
{"formula": "In2VBr5", "space_group": "Fmm2", "property": "effective masses", "method": {"name": "r²SCAN+U+rVV10 without spin–orbit coupling or phonons, as the bare bands' conductivity masses, averaged over each edge's carriers at 300 K", "program": "The DFT code and BoltzTraP2 26.3.1"}, "notes": ["The layers lie in the ab plane.", "A carrier's mass is the harmonic mean over directions.", "The distance to the next band is the least at one k-point, among the states within 0.1 eV of the edge.", "Spin–orbit coupling on its heavy atoms can change the masses markedly.", "The moments are held in their order, which a real crystal may have lost at 300 K. Another order, even of nearly the same energy, can halve or double a heavy mass.", "Values are capped at 50 mₑ. A heavier mass is only rough, and the interpolation's noise can make it far too light.", "These masses can depend strongly on the U, and with the same U two codes differed by a quarter in one of our tests. Real carriers in such a crystal may hop as small polarons, which are left out.", "The remaining notes are on the crystal's structure and ground state.", "In our tests on five chlorides and bromides, the gap in r²SCAN with a U was up to 1.5 eV too narrow.", "r²SCAN+U+rVV10 can choose the wrong magnetic order, or give one to a crystal that really has none."], "caution": "Some of these results are doubtful; see the notes after them.", "structure": {"cell": {"a": 10.308, "b": 10.934, "c": 9.82}, "sites": [["In", "8b", 0.25, 0.25, 0], ["V", "4a", 0, 0, 0.2322], ["Br", "4a", 0, 0, 0.4709], ["Br", "8c", 0, 0.2338, 0.2025], ["Br", "8d", 0.229, 0, 0.1674]], "relaxed_in": "r²SCAN+U+rVV10 (U = 1 eV on V)", "starting_structure": "a calculated one from the Alexandria database"}, "values": {"electron_mass_mₑ": 34, "electron_masses_by_direction_mₑ": {"along a": 21, "along c": 49, "along b": "over 50"}, "electron_mass_within_layers_mₑ": 30, "electron_density_of_states_mass_mₑ": 13, "effective_density_of_conduction_states_at_300_K_per_cm3": 1.2e+21, "distance_to_the_next_conduction_band_of_its_spin_eV": 0.36, "hole_mass_mₑ": 1.9, "hole_masses_by_direction_mₑ": {"along c": 0.98, "along a": 3.7, "along b": 3.8}, "hole_mass_within_layers_mₑ": 3.7, "hole_density_of_states_mass_mₑ": 2.3, "effective_density_of_valence_states_at_300_K_per_cm3": 8.8e+19, "distance_to_the_next_valence_band_of_its_spin_eV": 0.02}, "ground_state": {"method": "r²SCAN+U+rVV10", "program": "dft", "energy_above_hull_meV_per_atom": 180, "magnetic_order": "antiferromagnetic"}, "notes_on_the_results": {"notes": ["Electrons: 20.9 mₑ along a, 48.9 along c and 51 along b, with a harmonic mean of 34.1. Within the layers the mass runs from 20.9 mₑ along a to 51 along b, with a harmonic mean of 29.6, or 29.5 with the heavier counted as 50. Their density-of-states mass, with all bands and valleys, is 12.8 mₑ. At the edge's own wavevector, the next band of its spin lies 0.45 eV higher. Among the states within 0.1 eV of the edge, that vertical distance falls to about 0.36 eV.", "The gap of these bands, 1.20 eV, is well under HSE06's, 2.14, but HSE06 can overstate the gaps of such compounds, so either may be the nearer.", "The magnetic cell is twice as large as the crystal's primitive cell. That folds the bands, so the next band can be the same one, brought from another wavevector.", "The remaining notes are on the crystal's structure and ground state.", "The crystal's relaxation moved far from the starting structure."], "on_the_method": {"known_error": "We have no test on magnets or on bands as narrow as its electrons', whose masses depend strongly on the functional and the U, and whose real carriers often hop as small polarons."}}, "run_times": {"this_property": ["r²SCAN+U+rVV10 single point with band energies, 6 runs (16 atoms, 72 k-points, spin-polarised): from 19 s (bands at 1 k-point) to 3.0 min (bands at 320 k-points) on 16 vCPUs, summing to 9.7 min.", "BoltzTraP2, band interpolation and Boltzmann transport (16 atoms, 12 bands, 375 irreducible k-points): 4 s on 4 vCPUs (AMD EPYC).", "Together these used 2.6 vCPU-hours."]}}